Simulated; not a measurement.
{"formula": "WO3", "space_group": "P-42_1m", "property": "point defect", "of": {"defect": "interstitial H"}, "method": {"name": "HSE06 supercell at one k-point, with the atoms held where r²SCAN left them after a search in PBEsol, and corrected for its size", "program": "VASP 6.6.1, with our DFT code for the band gap and the permittivities, and pydefect 0.10.1 for the correction", "known_error": "Hydrogen's levels were 0.09 eV from measured ones on average in eight semiconductors."}, "notes": ["Charges from +1 to −1 were calculated, in a supercell of 64 atoms whose images lie 10.7 Å apart. There, at one mean-value k-point, away from Γ, VASP relaxed twelve defect structures with PBEsol, and then, with r²SCAN, the best at each charge that the defect held. A relaxation stops, often at its first step in the second functional, once it is predicted to gain under 4 meV more in the first or 8 meV in the second, and that gain is counted. One that runs out of steps may have up to 50 meV left. The size correction (after Kumagai and Oba) uses a static permittivity of 11 to 32 by axis.", "Only its likeliest places were calculated, so a lower one may have been missed. Only the nearest neighbours are listed, so longer bonds may be left out.", "A shallow level's depth isn't the hybrid's own, since the model takes its mass and permittivity from the study in r²SCAN. In such a compound of W, HSE06's gap may be too wide as well as too narrow, and the levels' depths err with it.", "The remaining notes are on the crystal's structure and ground state.", "The gap in r²SCAN is typically 20 to 30% too narrow, by our tests."], "caution": "Some of these results are doubtful; see the notes after them.", "values": {"host_band_gap_eV": 2.48, "stable_charges": [1, 0], "transition_levels": [{"charges": "+1/0", "above_valence_band_eV": 2.47, "below_conduction_band_eV": 0.01, "kind": "shallow donor"}]}, "structure": {"cell": {"a": 7.563, "c": 3.901}, "sites": [["W", "4e", 0.2309, 0.7309, 0.0599], ["O", "4e", 0.2437, 0.7437, 0.5093], ["O", "8f", 0.0057, 0.2509, 0.005]], "relaxed_in": "r²SCAN", "starting_structure": "a calculated one from the Materials Project"}, "ground_state": {"method": "r²SCAN", "program": "our DFT code", "energy_above_hull_meV_per_atom": 0, "magnetic_order": "none"}, "notes_on_the_results": {"notes": ["The perfect crystal gains by a distortion that a defect or a carrier set off in another calculation, so it is probably unstable at 0 K, and these numbers are for the undistorted form.", "VASP then ran HSE06 on two of the defect's structures and on the perfect cell, with the atoms held. Those are the states that were stable in r²SCAN or might become so, and the hybrid hasn't tested any other charge. The valence-band top is the perfect cell's highest level, moved by r²SCAN's step from its k-point to the true top, and the gap of 2.5 eV is HSE06's by our DFT code. These values leave out spin–orbit coupling, which narrows the ground state's gap by 0.07 eV.", "As the Fermi level rises through the gap, the defect's charge goes from +1 to 0. (+1/0) is shallow: no deeper state of its electron was found, and a hydrogen-like model with a calculated band mass of 0.38 free-electron masses binds it by roughly 0.011 eV. No negative state was found to be stable in the gap.", "Counting from the valence-band top, the study from r²SCAN's energies, in the same gap, has (+1/0) shallow, about 0.011 eV from the conduction-band bottom by a hydrogen-like model.", "At a charge of +1, it has 1 O at 0.99 Å.", "Another form of this crystal is 4 meV per atom lower, so this one may be unstable to a distortion that this supercell can't hold."]}, "run_times": {"this_property": ["Our DFT code, r²SCAN single point (16 atoms, 54 k-points): 10 s on 4 vCPUs (AMD EPYC).", "Our DFT code, HSE06 single point with band energies (16 atoms, 54 k-points, bands at 1 k-point): 31 s on 16 vCPUs (AMD EPYC).", "Our DFT code, r²SCAN single point with band energies (16 atoms, 108 k-points, bands at 4 k-points): 14 s on 4 vCPUs (AMD EPYC).", "Our DFT code, r²SCAN DFPT Γ-point phonons, permittivity and Born charges with their ground state (16 atoms, 72 k-points, further k-points of its own for the field's response): 56 s on 16 vCPUs (AMD EPYC).", "pydefect, finite-size charge corrections, 16 runs: 2 to 3 s each on 4 vCPUs (AMD EPYC), summing to 36 s.", "Its runs, timed or not, include those on the perfect crystal, and the semilocal search for the defect's structures."]}}